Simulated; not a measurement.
{"formula": "Na2Li2PbO4", "space_group": "C2/m", "property": "spin–orbit splittings at the band edges", "method": {"name": "r²SCAN with spin–orbit coupling", "program": "dft", "known_error": "In our tests on 11 semiconductors with no atom heavier than tellurium, r²SCAN's split-off energies were typically 5% under the measured ones (in Carrier and Wei, arXiv:cond-mat/0403409), while its gaps are usually too narrow, and its spin splittings have had only one test against measurement (Sakano et al., arXiv:1205.3005)."}, "notes": ["The bands, and so the gap, were made self-consistent with spin–orbit coupling, with no atom moved.", "The crystal has an inversion, which with time reversal keeps every level twofold, so no band's spins are split.", "Coordinates of k are in the reciprocal axes of the conventional cell.", "The remaining notes are on the crystal's structure and ground state.", "The gap in r²SCAN is typically 20 to 30% too narrow, by our tests."], "values": {"r²SCAN_gap_without_the_coupling_eV": 1.92, "r²SCAN_gap_with_the_coupling_eV": 1.93, "valence_top_at": "zone-boundary point k = (1, 0, 0)", "conduction_bottom_at": "Γ", "valence_spin_splitting_meV": 0, "valence_spin_splitting_coefficient_α_eV_Å": 0, "conduction_spin_splitting_meV": 0, "conduction_spin_splitting_coefficient_α_eV_Å": 0}, "structure": {"cell": {"a": 11.058, "b": 3.29, "c": 7.89, "beta": 128.09}, "sites": [["Na", "4i", 0.1764, 0, 0.7848], ["Li", "4i", 0.3428, 0, 0.6179], ["Pb", "2a", 0, 0, 0], ["O", "4i", 0.2199, 0, 0.3109], ["O", "4i", 0.4348, 0, 0.1239]], "relaxed_in": "r²SCAN", "starting_structure": "a calculated one from the Alexandria database"}, "ground_state": {"method": "r²SCAN", "program": "dft", "energy_above_hull_meV_per_atom": 28, "magnetic_order": "none"}, "notes_on_the_results": {"notes": ["Without the coupling, neither edge is a threefold level that lies clear of the other bands, so no split-off energy is given."]}, "run_times": {"this_property": ["r²SCAN+SOC single point with band energies (9 atoms, 81 k-points, with a search for the band edges over many further k-points): 10 s on 16 vCPUs (Intel Xeon)."]}}